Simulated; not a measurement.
{"material": "amorphous Si₃₇Ge₈Se₅₅", "family": "selector and phase-change alloys", "design": {"base": "Se", "second": "Ge", "second_percent": 8, "third": "Si", "third_percent": 37, "fourth": null, "fourth_percent": 0}, "nominal_atomic_percent": {"Ge": 8.0, "Se": 55.0, "Si": 37.0}, "method": "One cell of this glass, which learned potentials quenched from the melt and DFT then relaxed. One cell's values scatter about the glass's. The melts were cooled under a load, which was chosen to bring six trial glasses near their measured densities. So fast a quench leaves more disorder than a real glass has, and the composition may really crystallise or unmix. VASP then calculated the cells in r²SCAN+rVV10 at one k-point, without spin. A cell counts as relaxed if no force is over 0.15 eV/Å. A learned potential proposes how the ions follow a strain or a field, and directions in which it slides are pinned. That can leave one cell's modulus a fifth too high. The moduli are Voigt's averages, an upper bound. Neighbours are counted within 0.4 Å of the sum of their covalent radii but not across four-membered rings, and their means are over the atoms. The mean bond length averages each kind of bond's median. The formation energy is from the elements' crystals and molecules, whose runs had their own cutoff and k-meshes, with no correction. The electrons' responses are plain r²SCAN's. The spectrum is of independent electrons on a finer mesh, with the empty bands raised by HSE06's shift. Tauc's line is fitted where α is 100,000 to 400,000 per cm. The index is at 1550 nm, from that spectrum alone. The index leaves out the defects' absorption, below the Tauc gap or under 0.25 eV in r²SCAN. A nearly gapless cell's index can be a fifth from the others'.", "check_against_measurements": {"summary": "Against measurements on chalcogenide films and glasses, this method's mean error, and its root-mean-square error in a change, were: density 3% low and 4% (32 cases, and 1 with no value); Young's modulus 14% low and 20% (32 cases); index 7% high and 11% (18 cases); dielectric constant κ 4% high and 24% (8 cases, and 2 with no value); Tauc gap 22% low and 29% (27 cases). Over amorphous materials of all sorts, they were 1% high and 2% for 50 bond lengths, and 1% high and 13% for 53 coordination numbers. Between like materials the Tauc gap did no better than predicting no change. There were too few cases to judge dielectric constant κ. No formation energy or thermal conductivity was compared.", "properties": {"density": {"bar": "met", "least_change_taken_as_resolved": "10%"}, "Young's modulus": {"bar": "missed, with an error in a change of 20%, against a bar of 13% and 44% for predicting no change", "least_change_taken_as_resolved": "22%"}, "refractive index": {"bar": "missed, with an error in a change of 11%, against a bar of 3.5% and 22% for predicting no change", "least_change_taken_as_resolved": "13%"}, "mean bond length": {"bar": "missed, with an error in a change of 2.7% among films, against a bar of 2% and 22% for predicting no change", "least_change_taken_as_resolved": "4%"}, "mean coordination number": {"bar": "missed, with an error in a change of 13% (15% among films), against a bar of 10% and 69% for predicting no change", "least_change_taken_as_resolved": "17%"}}, "failed": {"Tauc gap, between like materials": "an error in a change of 29%, against a bar of 9% and 24% for predicting no change"}}, "atoms_in_the_cell": {"Ge": 8, "Se": 55, "Si": 37}, "density_g_per_cm3": 3.463, "youngs_modulus_gpa": 21.602, "mean_coordination": 2.88, "mean_bond_length_angstrom": 2.337, "formation_energy_ev_per_atom": -0.274, "bulk_modulus_gpa": 16.166, "shear_modulus_gpa": 8.456, "failures": [], "structure_from_the_learned_potential": {"cubic_cell_side_angstrom": 14.157, "positions_angstrom": {"Ge": [[9.899, 4.222, 6.149], [14.039, 3.276, 0.017], [9.618, 1.166, 13.332], [0.233, 9.073, 12.628], [10.431, 13.745, 1.114], [3.096, 5.692, 1.522], [3.742, 4.028, 3.414], [4.849, 0.562, 1.464]], "Se": [[5.025, 7.147, 7.7], [12.81, 6.293, 5.634], [9.898, 10.893, 13.337], [8.236, 0.335, 2.227], [5.279, 7.719, 3.909], [3.29, 14.048, 13.603], [7.946, 10.666, 9.515], [4.08, 9.901, 13.512], [0.336, 2.361, 11.932], [3.052, 1.737, 9.726], [9.397, 2.188, 4.88], [6.1, 3.717, 3.684], [10.035, 10.907, 3.593], [5.416, 6.041, 0.642], [11.748, 6.098, 1.985], [13.228, 2.454, 5.458], [2.451, 3.484, 0.152], [6.925, 12.789, 12.656], [6.97, 10.863, 1.387], [10.402, 5.811, 9.091], [1.497, 14.018, 6.692], [10.188, 8.658, 6.682], [1.442, 7.94, 10.772], [1.563, 11.663, 11.159], [2.252, 9.092, 2.181], [8.693, 4.201, 1.261], [10.781, 3.075, 12.449], [7.641, 4.981, 10.961], [0.724, 4.816, 3.297], [4.767, 13.184, 8.327], [6.938, 8.591, 12.436], [0.389, 6.856, 13.84], [4.284, 9.954, 9.711], [4.613, 1.997, 6.306], [0.605, 10.383, 7.982], [13.857, 13.234, 0.077], [12.376, 2.579, 9.096], [11.933, 13.861, 11.397], [13.949, 10.277, 4.678], [1.761, 4.445, 7.03], [11.633, 13.658, 6.448], [11.146, 7.326, 12.671], [5.938, 2.441, 0.086], [2.034, 7.501, 5.743], [3.713, 10.499, 5.916], [7.517, 4.171, 7.436], [11.744, 1.29, 2.322], [6.728, 1.691, 10.452], [11.741, 10.372, 10.169], [8.142, 13.696, 7.144], [12.707, 9.62, 1.349], [7.018, 10.638, 5.858], [8.954, 7.978, 1.333], [2.279, 12.866, 2.804], [9.151, 5.719, 4.376]], "Si": [[8.323, 9.629, 2.753], [8.159, 0.292, 11.612], [3.74, 11.096, 11.604], [8.479, 8.829, 10.772], [4.189, 8.235, 5.826], [12.544, 7.519, 0.374], [8.159, 9.583, 14.092], [1.559, 9.701, 6.032], [10.206, 1.9, 8.88], [0.085, 8.837, 2.881], [3.079, 2.208, 1.984], [8.153, 2.024, 0.766], [10.004, 11.702, 9.36], [1.766, 12.466, 0.62], [0.056, 4.494, 5.49], [1.918, 10.109, 0.1], [9.977, 13.961, 10.185], [1.155, 1.504, 5.097], [12.397, 1.952, 11.296], [13.738, 1.065, 1.295], [8.372, 6.746, 9.659], [9.328, 10.552, 5.73], [7.254, 6.503, 7.586], [7.182, 8.768, 4.567], [8.959, 4.002, 9.314], [8.522, 7.334, 5.794], [6.441, 4.28, 1.537], [9.959, 12.281, 7.112], [13.446, 6.597, 3.415], [4.843, 0.401, 10.159], [4.766, 13.138, 12.017], [2.84, 3.148, 5.466], [3.373, 0.703, 7.692], [10.505, 9.332, 11.796], [9.871, 1.0, 6.708], [1.973, 9.85, 9.763], [1.359, 0.845, 2.838]]}}, "structure_relaxed_by_dft": {"cubic_cell_side_angstrom": 14.194, "positions_angstrom": {"Ge": [[9.934, 4.284, 6.217], [0.147, 3.179, 0.048], [9.576, 1.27, 13.297], [0.23, 9.01, 12.718], [10.415, 13.797, 0.927], [3.203, 5.691, 1.553], [3.778, 3.997, 3.433], [4.924, 0.499, 1.455]], "Se": [[4.969, 7.077, 7.674], [12.832, 6.234, 5.618], [9.91, 10.924, 13.372], [8.357, 0.3, 2.233], [5.268, 7.803, 3.902], [3.335, 14.048, 13.626], [7.942, 10.806, 9.566], [4.096, 9.887, 13.63], [0.263, 2.666, 11.897], [3.008, 1.569, 9.724], [9.496, 2.259, 4.892], [6.139, 3.719, 3.765], [10.125, 10.773, 3.601], [5.506, 6.048, 0.687], [11.687, 6.214, 2.03], [13.301, 2.391, 5.377], [2.593, 3.416, 0.111], [6.967, 12.965, 12.815], [6.99, 10.892, 1.422], [10.387, 5.891, 9.157], [1.547, 13.954, 6.603], [10.141, 8.707, 6.819], [1.436, 7.881, 10.843], [1.596, 11.619, 11.254], [2.242, 9.082, 2.212], [8.762, 4.178, 1.374], [10.743, 3.22, 12.509], [7.615, 5.059, 11.012], [0.698, 4.839, 3.219], [4.803, 13.124, 8.316], [6.907, 8.701, 12.422], [0.334, 6.748, 13.966], [4.291, 9.907, 9.765], [4.628, 1.936, 6.31], [0.595, 10.312, 8.059], [13.958, 13.327, 14.182], [12.33, 2.704, 9.109], [11.949, 14.043, 11.426], [13.972, 10.301, 4.723], [1.759, 4.425, 6.978], [11.692, 13.765, 6.556], [11.173, 7.375, 12.669], [5.98, 2.445, 0.171], [2.02, 7.509, 5.709], [3.689, 10.508, 6.003], [7.521, 4.231, 7.442], [11.75, 1.321, 2.141], [6.666, 1.7, 10.443], [11.756, 10.477, 10.208], [8.188, 13.758, 7.106], [12.796, 9.678, 1.312], [7.05, 10.732, 5.813], [8.928, 7.981, 1.261], [2.236, 12.806, 2.803], [9.152, 5.8, 4.447]], "Si": [[8.344, 9.595, 2.748], [8.161, 0.354, 11.582], [3.799, 11.047, 11.682], [8.469, 8.927, 10.772], [4.178, 8.251, 5.84], [12.542, 7.56, 0.368], [8.144, 9.634, 14.108], [1.541, 9.699, 6.085], [10.174, 1.983, 8.89], [0.073, 8.866, 2.915], [3.148, 2.158, 2.014], [8.199, 2.03, 0.809], [10.034, 11.799, 9.363], [1.827, 12.452, 0.582], [0.063, 4.462, 5.411], [1.895, 10.081, 0.111], [9.988, 14.067, 10.175], [1.199, 1.459, 5.081], [12.335, 2.113, 11.324], [13.798, 0.941, 1.378], [8.343, 6.821, 9.701], [9.364, 10.588, 5.752], [7.227, 6.562, 7.631], [7.19, 8.808, 4.582], [8.934, 4.075, 9.356], [8.502, 7.402, 5.856], [6.502, 4.292, 1.632], [10.008, 12.343, 7.11], [13.458, 6.634, 3.402], [4.857, 0.301, 10.161], [4.832, 13.103, 12.049], [2.862, 3.097, 5.472], [3.398, 0.595, 7.674], [10.502, 9.388, 11.807], [9.905, 1.055, 6.721], [1.982, 9.798, 9.844], [1.43, 0.783, 2.835]]}}, "run_times": ["melt and quench on a learned NEP in LAMMPS, and an anneal on PET-MAD-S 1.6, 6 runs (100 atoms): 1,451 to 1,499 s each on 4 vCPUs (AMD EPYC).", "r²SCAN+rVV10 relaxation in VASP, 6 runs (100 atoms): 533 to 1,262 s each on 16 vCPUs (AMD EPYC).", "r²SCAN response to a field in VASP, 4 runs (100 atoms): 797 to 1,619 s each on 16 vCPUs (AMD EPYC, Intel Xeon).", "r²SCAN+rVV10 force constants in VASP, 4 runs (100 atoms): 374 to 1,028 s each on 16 vCPUs (AMD EPYC, Intel Xeon).", "r²SCAN+rVV10 elastic constants in VASP, 6 runs (100 atoms): 660 to 1,510 s each on 16 vCPUs (AMD EPYC, Intel Xeon).", "HSE06 levels in VASP, 4 runs (100 atoms): 98 to 235 s each on 16 vCPUs (AMD EPYC, Intel Xeon).", "r²SCAN optical spectrum in VASP, 4 runs (100 atoms): 306 to 551 s each on 16 vCPUs (AMD EPYC, Intel Xeon)."]}